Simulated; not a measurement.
{"formula": "ScMnPd14", "space_group": "P4/mmm", "property": "magnetic ground state among collinear orders", "method": {"name": "r²SCAN", "program": "dft", "known_error": "On metals of V to Ni other than oxides and halides in our tests, it told rightly whether a magnet has a net moment or is an antiferromagnet in 82 of 96, made strong magnets' net moments 14% too large on average, and gave moments to 13 of 22 that have no magnetic order. Its competing phases and elements may have used any of our builds. Put on one zero, their energies agreed within 0.13 meV per atom in nine of ten, but about one magnetic run in fifty ended in another state."}, "notes": ["The moments are spins alone, and a site's is that within a sphere whose radius is about 0.4 of its atom's shortest bond.", "A label such as Pd1 counts that element's sites, in the structure's order.", "Moments that are too large can reverse the polarisation's sign, as they do in iron.", "In our tests r²SCAN made most magnetic metals' net moments too large, a few by over half. A weak moment can be several times too large, and even a large one may not be real."], "caution": "Some of these results are doubtful; see the notes after them.", "values": {"magnetic_order": "ferromagnetic", "kind_of_order_is_decided_in_this_method": false, "net_moment_μB_per_formula_unit": 6.38, "magnetisation_T": 0.31, "site_moments_μB": {"Sc": -0.04, "Mn": 4.2, "Pd1": 0.05, "Pd2": 0.16, "Pd3": 0.19, "Pd4": 0.17, "Pd5": 0.17}, "spin_polarisation_at_fermi_level_percent": -28, "list_of_orders": [{"order": "spins opposed in none of the Mn–Mn pairs at 5.54 Å and all at 7.88 Å", "energy_meV_per_magnetic_atom": -5.9}, {"order": "parallel spins", "energy_meV_per_magnetic_atom": 0}, {"order": "spins opposed in half of the Mn–Mn pairs at 5.54 Å and none at 7.88 Å", "energy_meV_per_magnetic_atom": 5.1}, {"order": "spins opposed in all of the Mn–Mn pairs at 5.54 Å and none at 7.88 Å", "energy_meV_per_magnetic_atom": 5.2}]}, "structure": {"cell": {"a": 5.539, "c": 7.877}, "sites": [["Sc", "1a", 0, 0, 0], ["Mn", "1c", 0.5, 0.5, 0], ["Pd", "1b", 0, 0, 0.5], ["Pd", "1d", 0.5, 0.5, 0.5], ["Pd", "2e", 0, 0.5, 0.5], ["Pd", "2f", 0, 0.5, 0], ["Pd", "8r", 0.2508, 0.2508, 0.2481]], "relaxed_in": "r²SCAN", "starting_structure": "a calculated one from the Alexandria database"}, "ground_state": {"method": "r²SCAN", "program": "dft", "energy_above_hull_meV_per_atom": 15}, "notes_on_the_results": {"notes": ["By their coarse meshes of k-points, the list's energies can be several meV off.", "The polarisation is averaged over about 0.1 eV, and is negative since it favours the minority spin.", "The magnetic order is undecided, since the lowest states are too close to rank with confidence. One of them has opposed spins and no net moment, and the values are for another.", "No state is clearly lower than this one, of those found from seven collinear starts. The list's distances and energies, per Mn, are from rougher runs with fewer k-points, on the structure relaxed from parallel spins. With the full k-points, and relaxed only where that promised a gain, the best other state lies 0.2 meV per Mn lower. That is so slight that parallel spins are shown by convention. The list leaves out further states, from +7.9 up."]}}